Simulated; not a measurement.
{"formula": "Cs2NaSc3F12", "space_group": "R-3m", "property": "spin–orbit splittings at the band edges", "method": {"name": "r²SCAN with spin–orbit coupling", "program": "dft", "known_error": "In our tests on 11 semiconductors with no atom heavier than tellurium, r²SCAN's split-off energies were typically 5% under the measured ones (in Carrier and Wei, arXiv:cond-mat/0403409), while its gaps are usually too narrow, and its spin splittings have had only one test against measurement (Sakano et al., arXiv:1205.3005)."}, "notes": ["The bands, and so the gap, were made self-consistent with spin–orbit coupling, with no atom moved.", "The crystal has an inversion, which with time reversal keeps every level twofold, so no band's spins are split.", "Coordinates of k are in the reciprocal axes of the conventional cell.", "The remaining notes are on the crystal's structure and ground state.", "The gap of a halide in r²SCAN is typically 25 to 35% too narrow, by our tests."], "structure": {"cell": {"a": 7.749, "c": 18.716}, "sites": [["Cs", "6c", 0, 0, 0.368], ["Na", "3a", 0, 0, 0], ["Sc", "9d", 0.5, 0, 0.5], ["F", "18h", 0.1264, 0.8736, 0.1789], ["F", "18h", 0.1479, 0.8521, 0.9374]], "relaxed_in": "r²SCAN", "starting_structure": "a calculated one from the Alexandria database"}, "values": {"r²SCAN_gap_without_the_coupling_eV": 7.04, "r²SCAN_gap_with_the_coupling_eV": 7.04, "valence_top_at": "zone-boundary point k = (0, 0.5, 1)", "conduction_bottom_at": "zone-boundary point k = (0, 0, 1.5)", "valence_spin_splitting_meV": 0, "valence_spin_splitting_coefficient_α_eV_Å": 0, "conduction_spin_splitting_meV": 0, "conduction_spin_splitting_coefficient_α_eV_Å": 0}, "ground_state": {"method": "r²SCAN", "program": "dft", "energy_above_hull_meV_per_atom": 22, "magnetic_order": "none"}, "notes_on_the_results": {"notes": ["Without the coupling, neither edge is a threefold level that lies clear of the other bands, so no split-off energy is given."]}, "run_times": {"this_property": ["r²SCAN+SOC single point with band energies (18 atoms, 3×3×3 k-mesh, with a search for the band edges over many further k-points): 14 s on 16 vCPUs (Intel Xeon)."]}}